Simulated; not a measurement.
{"formula": "Ba3GaAs3", "space_group": "Cmce", "property": "effective masses", "method": {"name": "r²SCAN+rVV10 without spin–orbit coupling or phonons, as the bare bands' conductivity masses, averaged over each edge's carriers at 300 K", "program": "The DFT code and BoltzTraP2 26.3.1", "known_error": "In our tests against HSE06 with spin–orbit coupling, r²SCAN's mean masses were 8% off for the electrons of 12 semiconductors and 13% off for the holes of nine, which were mostly too light."}, "notes": ["A carrier's mass is the harmonic mean over directions.", "The distance to the next band is the least at one k-point, among the states within 0.1 eV of the edge."], "caution": "The crystal's structure or ground state is in some doubt; see the notes after the results.", "values": {"electron_mass_mₑ": 0.64, "electron_masses_by_direction_mₑ": {"along c": 0.46, "along a": 0.67, "along b": 0.97}, "electron_density_of_states_mass_mₑ": 0.65, "effective_density_of_conduction_states_at_300_K_per_cm3": 1.3e+19, "conduction_bottom_at": "Γ", "distance_to_the_next_conduction_band_eV": 0.39, "hole_mass_mₑ": 1.0, "hole_masses_by_direction_mₑ": {"along c": 0.74, "along b": 0.8, "along a": 2.7}, "hole_density_of_states_mass_mₑ": 2.2, "effective_density_of_valence_states_at_300_K_per_cm3": 7.9e+19, "valence_top_at": "Γ", "distance_to_the_next_valence_band_eV": 0.0}, "structure": {"cell": {"a": 19.939, "b": 6.829, "c": 13.324}, "sites": [["Ba", "8f", 0, 0.1783, 0.1494], ["Ba", "16g", 0.1748, 0.1925, 0.8708], ["Ga", "8d", 0.4153, 0, 0], ["As", "8f", 0, 0.2002, 0.4022], ["As", "16g", 0.1577, 0.1953, 0.6185]], "relaxed_in": "r²SCAN+rVV10", "starting_structure": "a calculated one from the Alexandria database"}, "ground_state": {"method": "r²SCAN+rVV10", "program": "dft", "energy_above_hull_meV_per_atom": 0, "magnetic_order": "none"}, "notes_on_the_results": {"notes": ["Two bands meet at the valence top, to within 5 meV.", "The remaining notes are on the crystal's structure and ground state.", "At its size, the gap in r²SCAN+rVV10 is typically 20 to 40% too narrow, by our tests, and can be under half the real one."]}, "run_times": {"this_property": ["r²SCAN+rVV10 single point with band energies, 6 runs (28 atoms, 45 k-points): from 20 s (bands at 18 k-points) to 96 s (bands at 246 k-points) on 16 vCPUs, summing to 6.2 min.", "BoltzTraP2, band interpolation and Boltzmann transport (28 atoms, 11 bands, 407 irreducible k-points): 9 s on 4 vCPUs (AMD EPYC).", "Together these used 1.7 vCPU-hours."]}}